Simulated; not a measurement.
{"formula": "AgBr", "space_group": "Fm-3m", "property": "the band gap in LAK, TASK, mTASK or HLE17, semilocal stand-ins for a hybrid", "method": {"name": "a meta-GGA made for gaps, starting from the crystal as relaxed in r²SCAN", "program": "VASP 6.6.1", "settings": {"functional": "TASK"}, "run_in": "TASK", "in_general": "Each meta-GGA is self-consistent on the ground state's structure and magnetic order, without spin–orbit coupling. In our tests against measured gaps, mean errors for s–p semiconductors and wide-gap insulators were: TASK +0.1 and −0.5 eV, mTASK +0.4 and +0.5, LAK −0.2 and −2.4, HLE17 −0.3 and −1.7, and r²SCAN −0.6 and −2.5. All were low for oxides with empty d shells, and TASK averaged −0.7 in oxides and fluorides. VASP gives the levels, and our own scripts find the band edges. Any check in GPAW calls Libxc through a wrapper of our own for LAK and HLE17, and makes some of its PAW files afresh."}, "structure": {"cell": {"a": 5.785}, "sites": [["Ag", "4a", 0, 0, 0], ["Br", "4b", 0.5, 0.5, 0.5]], "relaxed_in": "r²SCAN", "starting_structure": "a measured one from the Crystallography Open Database"}, "values": {"band_gap_in_TASK_in_eV": 2.32, "excess_of_the_least_direct_gap_over_the_band_gap_in_TASK_in_eV": 1.98}, "notes_on_the_results": {"notes": ["Band gap in TASK, by VASP, on the structure that r²SCAN gave: 2.32 eV, indirect, from L to Γ. The least direct gap is 4.30 eV, at a point near k = (0.08, 0.08, 0). Here k is in the reciprocal axes of the conventional cell.", "Band gap in r²SCAN itself, by our DFT code in the ground state: 1.29 eV, indirect, from L to Γ."]}, "run_times": {"this_calculation": ["VASP, TASK ground state and band-edge search (2 atoms, 6×6×6 k-mesh): 2.4 min on 16 vCPUs (Intel Xeon)."]}}